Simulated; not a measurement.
{"formula": "Ca5Ag12Zn2", "space_group": "C2/m", "property": "orbital make-up of the electronic states", "method": {"name": "r²SCAN, with Löwdin's projections of the states", "program": "our DFT code", "known_error": "In our tests on 61 crystals, our DFT code and VASP agreed within 0.05 eV on a centre and 1 point on a share nine times in ten, but another choice of orbitals often changes a share by 10 to 60% of itself, and typically moves a centre by 0.1 eV, or by 0.3 for an early metal's d and 0.7 for a metal's p."}, "notes": ["Our DFT code projects the states on free atoms' orbitals, made orthogonal by Löwdin's method, and our own script averages over energy, so counts and shares are approximate.", "A shell's centre is the mean energy of the middle 80% of its filled states, over all its element's atoms, and its marks are the means around their 10% and 90% points. Its count includes its share of the bonds, so a formally empty shell has one too.", "In our tests against measurement (in arXiv:1505.05245 and arXiv:2007.11150), r²SCAN put the d states of Zn and Cd 1.6 to 3.2 eV too high.", "Energies are from the Fermi level, and states are counted down to −12 eV, or −17 for Zn 3d. A shell may have gaps between its marks, so its centre is a mean and needn't be a level. Weight in a distant band can pull a mark far out, and the centre too.", "Densities of states are of both spins, and are converged to about 5%, except beside narrow peaks and in dips. Those at the Fermi level are averaged over about 0.1 eV, so beside a steep edge they take in its tail.", "The empty d shell of Ca is projected on for the shares, and not for the counts.", "The d shell of Ca is wide enough to take in part of the neighbours' states, so its weight at the Fermi level can be too high."], "caution": "Some of these results are doubtful; see the notes after them.", "structure": {"cell": {"a": 15.512, "b": 7.511, "c": 6.956, "beta": 93.07}, "sites": [["Ca", "2a", 0, 0, 0], ["Ca", "4i", 0.2426, 0, 0.9342], ["Ca", "4i", 0.3047, 0, 0.4575], ["Ag", "4i", 0.0934, 0, 0.5931], ["Ag", "4i", 0.4454, 0, 0.8147], ["Ag", "8j", 0.1015, 0.3025, 0.8466], ["Ag", "8j", 0.1406, 0.1863, 0.2579], ["Zn", "4h", 0, 0.3062, 0.5]], "relaxed_in": "r²SCAN", "starting_structure": "a calculated one from the Alexandria database"}, "values": {"filled_shells": {"Ag 4d": {"electrons_per_atom": 9.9, "centre_eV": -5.05, "lower_mark_eV": -6.0, "upper_mark_eV": -4.1}, "Zn 3d": {"electrons_per_atom": 10.0, "centre_eV": -7.52, "lower_mark_eV": -7.6, "upper_mark_eV": -7.1}}, "states_at_the_fermi_level_per_eV_per_atom": 0.38, "mean_states_per_eV_per_atom_in_ranges_from_the_fermi_level": {"−1.5 to 0 eV": 0.31, "−0.3 to 0 eV": 0.34, "0 to 0.3 eV": 0.4, "0 to 1.5 eV": 0.48}, "shares_at_the_fermi_level_percent": {"Ca 3d": 30, "Ag 4d": 6, "the rest": 64}, "states_at_the_fermi_level_per_eV_per_atom_of_its_element": {"Ca 3d": 0.44, "Ag 4d": 0.034, "Zn 3d": 0.005}}, "ground_state": {"method": "r²SCAN", "program": "our DFT code", "energy_above_hull_meV_per_atom": 79, "magnetic_order": "none"}, "notes_on_the_results": {"notes": ["Within 1.5 eV of the Fermi level the density of states, per eV and atom and averaged over about 0.1 eV, is highest (0.55) at +1.40 eV. Within 1.5 eV of the Fermi level it is lowest (0.27) at the lower end of that range.", "The rest of the states lies in shells that aren't named, such as most elements' outer s, or in no orbital, as between the atoms. At the Fermi level it is so large that the named shells are a poor description. Most metals' empty p shells aren't projected on, so their neighbours' counts and shares take in part of that weight."]}, "run_times": {"this_property": ["Our DFT code, r²SCAN single point with density of states, 2 runs (19 atoms, 180 k-points, 10×10×10 k-mesh for the density of states): 81 to 86 s each on 16 vCPUs (AMD EPYC).", "Of these, the runs added for the analysis of the shells (methods run: r²SCAN) used 22 vCPU-minutes.", "Of these, the runs added for the analysis of the Fermi level (methods run: r²SCAN) used 23 vCPU-minutes.", "A calculation may also rest on runs that weren't added for it."]}}